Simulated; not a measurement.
{"formula": "AgZn4Al2", "space_group": "R-3m", "property": "optical response and colour of a metal", "method": {"name": "r²SCAN", "program": "dft", "known_error": "In our tests on 21 metals, its reflectance near 633 nm missed the measured one by 4 percentage points in the median, but by 19 to 28 in copper, TiN and AuAl₂, and in an earlier test by 38 in VN."}, "notes": ["The spectrum is that of independent particles, without local fields or spin–orbit coupling. The free electrons' damping isn't calculated, but taken as 0.1 eV. The transitions between bands are smeared by 0.1 eV, and their lifetimes, which would smooth peaks and dips, are left out.", "A reflectance is a flat surface's at normal incidence, and the colour is that of its mirror reflection in daylight. They and ε are means over polarisations. The film is free-standing and has that mean ε, and the sunlight is AM1.5G. The sphere is far smaller than the wavelength, and a value for a range is a mean over photon energy.", "The lowest plasmon is taken as the first energy at which ε₁ rises through zero with an ε₂ under 2, or under 5 if that zero is sharp. The strongest peak of energy loss can lie far higher. Over 8 eV ε₁ often grazes zero, so the plasmon can be many eV wide, and another zero could have counted. Its energy hasn't been tested against measurement."], "structure": {"cell": {"a": 2.795, "c": 49.478}, "sites": [["Ag", "3a", 0, 0, 0], ["Zn", "6c", 0, 0, 0.1447], ["Zn", "6c", 0, 0, 0.2876], ["Al", "6c", 0, 0, 0.2344]], "relaxed_in": "r²SCAN", "starting_structure": "a calculated one from the Alexandria database"}, "values": {"unscreened_plasma_energy_of_free_electrons_eV": 8.59, "least_unscreened_plasma_energy_over_polarisations_eV": 8.21, "polarisation_of_plasmon_and_onset": "along c", "lowest_plasmon_eV": 12.23, "interband_onset_eV": null, "reflectance_percent": {"450 nm": 90, "550 nm": 89, "633 nm": 89, "650 nm": 88}, "permittivity_at_633_nm": {"ε1": -46, "ε2": 21}, "interband_ε2": {"0.5 eV": 152, "0.75 eV": 111, "1 eV": 73, "1.25 eV": 62, "1.5 eV": 41, "2 eV": 19, "3 eV": 4.5, "5 eV": 1.5}, "plasmonic_quality_−ε1/ε2_at_633_nm": 2.1, "colour_CIELAB": {"L*": 96, "a*": 0, "b*": -1, "C*": 1}, "sunlight_absorbed_by_an_opaque_piece_percent": 12, "daylight_through_a_10_nm_film_percent": 12, "width_of_hyperbolic_range_eV": 0.0, "absorption_of_a_small_sphere_in_water_um2_per_um3": {"400 to 700 nm": 3.5, "700 to 1350 nm": 1.1}, "mean_interband_ε2_from_800_to_2500_nm": 85}, "ground_state": {"method": "r²SCAN", "program": "dft", "energy_above_hull_meV_per_atom": 121, "magnetic_order": "none"}, "notes_on_the_results": {"notes": ["The free electrons' plasma energy is 8.59 eV (8.2 across c and 9.3 along c). The plasmon is given for light polarised along c, where the crystal conducts best. With the transitions between bands, the lowest plasmon lies at 12.23 eV, where that polarisation's ε₁ rises through zero and ε₂, with the free electrons' part, is 0.69.", "For light polarised along c, the ε₂ of the transitions between bands is already over 1 at 0.3 eV, the lowest energy that is looked at, so no onset is given. A clear window, in which it stays under 1 just above the plasmon, is looked for only where the plasmon lies under 5 eV.", "At 633 nm, depending on the polarisation, it reflects 90% across c and 86% along c, a contrast of 5 points by the unrounded values.", "The absorption of a small sphere of it in water has no strong, clear peak between 0.5 and 5 eV, but rises to 103 μm² per μm³ by 5 eV. The sphere's plasmon needs ε₁ near −3.5 and a small ε₂."]}, "run_times": {"this_property": ["r²SCAN single point with independent-particle optics (7 atoms, 625 k-points, 73 bands, k·p interpolation between the k-points): 2.0 min on 4 vCPUs (Intel Xeon)."]}}